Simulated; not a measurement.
{"step": "ScI3* → ScI2* + I*", "covered_by": "CH3CH(CH2)CH3*, 4 in the cell, or 3.4 a nm²", "abbreviations": {"CH3CH(CH2)CH3": "isobutyl, C4H9"}, "face": "Al₃Sc(111)", "about": "Part of a network of reactions for the thermal atomic layer deposition of Al3Sc on itself. The slab was cut from the crystal at rev-vdW-DF2's lattice (a = 4.094 Å), and is 7.3 Å thick, with its lowest 50% of atoms held and Al and Sc outermost. In rev-vdW-DF2 it had the lowest surface energy of 9 endings of 5 low-index faces that aren't polar, each in its smallest cell, at chemical potentials midway between those of the film's equilibria with its two neighbouring solids. In rev-vdW-DF2's tests of this slab with Cl, CO and an adatom, a finer k-mesh than the energies' moved an energy of adsorption by up to 0.03 eV (2.3%), a wider cell (where the site was the same) by 0.04 eV (2.8%), and more held layers by 0.11 eV (7.6%), where the percentages are of those energies' mean size.", "method": "Plane-wave PAW DFT in our DFT code. rev-vdW-DF2 made the structures and vibrations, from starts that learned potentials proposed, and r²SCAN+rVV10, optB88-vdW and RPBE are single points on those structures. optB88-vdW is close kin to rev-vdW-DF2, so their agreement shows little. RPBE has no dispersion, so it binds large fragments too weakly, to the slab and to each other. A star marks what is adsorbed. Energies are electronic, with no zero-point energy unless they say so. PET-MAD ran with D3 dispersion. The slab is Al48Sc16, with its lowest 32 atoms held, in a cell of 1.16 nm² by 27.5 Å, with a dipole correction. Its k-mesh is 2×2 shifted for structures and 3×3 shifted for energies, which are extrapolated from a Gaussian smearing of 0.2 eV. Each energy had a search for lower electronic states. rev-vdW-DF2's also tested for a magnet, and the other methods have spin only where it found one. In a bond or a structure the slab's atoms are marked (s) and the layer's (l), and z is from the slab's highest atom under the layer alone. Atoms count as bonded within 1.22 times the sum of their covalent radii plus 0.1 Å, and hollows of different stacking aren't told apart. Wavenumbers are with the slab held still, so by the reduced mass the stretch of a bond to one of its atoms is too low, by up to about half where that atom is much the lighter. The layer is held still too, so the stretch of a heavy atom's bond to one of its light atoms can be several times too low. The layer's copies are spectators, and whatever the equation names is added to them. Every structure has that same count, which stay whole on the slab but are arranged anew, and its energy is taken against the layer alone, as its own search arranged it, which needn't be the lowest way. What is added can squeeze the spectators into the rest of a small cell, which can cost more than on a wide face at this coverage. Only a metal atom that is added, bare or in a complex, may bond to spectators, and not if one of its ligands is their like. Any other bond to one counts as another species, and so as another step. Whether such a layer would form, or last at a process's temperature, isn't tested here. Each reactant and product is at its lowest found, in a cell of its own with the whole layer. But ScI3* was sought by landing the free molecule, so a lower form may lie behind a barrier. A path may pass through such a form, and the values still count from the given one.", "the_layer_alone_in_rev-vdW-DF2": {"copies_by_their_bonds": {"C to 1 Al and 1 Sc; H to 1 Sc": 4}}, "search": "The learned potential PET-MAD began 18 scans and 40 guesses with the bonds half made, tried tops in 80 further arrangements of the spectators, and refined the lowest. DFT tried 3 of its lowest paths, and a lower one may exist. Moves between sites, of the spectators too, are taken to be faster than the step.", "known_errors": ["Against 15 barriers of small molecules on Ru, Rh, Ir and NiAl, derived from measurements (three are those of functionals that match molecular beams, one of them RPBE), the mean absolute error was 0.41 eV (46% of the mean size) in rev-vdW-DF2, 0.50 (55%) in r²SCAN+rVV10, 0.35 (39%) in optB88-vdW and 0.16 (18%) in RPBE. On average rev-vdW-DF2 put the 7 from the gas 0.56 eV (77%) too low, the 5 splittings on the surface 0.29 eV (31%) too low and the 3 recombinations 0.28 eV (22%) too high. In rev-vdW-DF2, 29 differences between them of over 0.2 eV (0.87 on average) were 58% off, and 86% had the right sign. So rev-vdW-DF2 missed our pass mark (0.2 eV and 25%, with differences under 50% off and 85% right in sign). RPBE met it. Trends between faces are barely tested. No measured case had a halogen, a precursor or a large ligand, or was on Mo or a silicide.", "In all 26 whole reactions that were checked against tabulated enthalpies (of metal halides, carbonyls and RuO₄), all four methods put the way from the gaseous precursor to the film too far uphill, by a mean 1.6 to 1.9 eV a molecule (47% to 57% of the mean size). Their spread doesn't show this error, and how it's shared among the steps is unknown.", "That check is of clean faces. Among spectators only two values were checked, water's binding among O on Ru and CO's barrier to burning among O on Rh (with 0.44 of a layer, against the measured 0.5), and the mean absolute error was 0.18 eV (20% of the mean size) in rev-vdW-DF2, 0.33 (37%) in r²SCAN+rVV10, 0.18 (21%) in optB88-vdW and 0.27 (30%) in RPBE. These are too few for a pass.", "A lower arrangement may exist. A fragment that is no step's reactant has seldom had such a start.", "Of 161 random states and tops on covered faces, a search twice as long from another seed found one lower by over 0.1 eV for 29 (18%), by 1.12 eV at most, and only a higher one for 25. It found one for 1 of the 2 that had none.", "In 14 random cases with no spin in the narrower cells, VASP's r²SCAN+rVV10 gave the saddles' heights over their two ends within 0.008 eV of this program's on average (1.0% of their mean size), and 0.04 eV at worst."], "outcome": "The top is a saddle that was converged on DFT's forces, with a negative curvature along its mode. DFT relaxations from its two sides gave the structures before and after it. Those could stop at 0.05 eV/Å, so either may be a shelf and no true minimum.", "top_above_the_reactants_eV": {"covered": {"rev-vdW-DF2": 0.36, "r²SCAN+rVV10": 0.46, "optB88-vdW": 0.43, "RPBE": 0.18, "range": "0.28 eV, 78% of their mean size (0.10 eV without RPBE)"}, "clean": {"rev-vdW-DF2": 0.69, "r²SCAN+rVV10": 0.75, "optB88-vdW": 0.71, "RPBE": 0.66}}, "top_above_the_free_molecule_eV": {"covered": {"rev-vdW-DF2": -0.78, "r²SCAN+rVV10": -0.89, "optB88-vdW": -0.83, "RPBE": 1.88, "range": "2.77 eV, 253% of their mean size (0.11 eV without RPBE)", "signs": "differ, but only by RPBE's"}, "clean": {"rev-vdW-DF2": -2.9, "r²SCAN+rVV10": -2.96, "optB88-vdW": -2.94, "RPBE": -1.55}}, "rise_of_the_top_from_the_clean_face_eV": {"rev-vdW-DF2": 2.13, "r²SCAN+rVV10": 2.07, "optB88-vdW": 2.11, "RPBE": 3.42, "range": "1.35 eV, 55% of their mean size (0.06 eV without RPBE)", "signs": "agree"}, "rates": {"about": "By transition-state theory, at kT/h over the highest in free energy of the top and the two sides, with no tunnelling, diffusion or count of equivalent paths. Where two fragments meet, a constant is per site, and is to be multiplied by both coverages. The adsorbate's atoms vibrate harmonically on a rigid slab, with imaginary modes and those under 50 cm⁻¹ raised to that, which understates the entropy of what is loosely bound. They leave out the layer's own vibrations and the entropy of its arrangements. The products apart have no energy here, so no rise to them is counted.", "°C": [200, 300, 400], "forward": {"rev-vdW-DF2_zero_point_change_to_the_top_eV": -0.01, "rev-vdW-DF2_prefactor_over_the_top_at_300_°C_per_s": "1.5e+12", "log10_rate_constant_per_s": {"rev-vdW-DF2": [8.4, 9.0, 9.5], "r²SCAN+rVV10": [7.3, 8.2, 8.8], "optB88-vdW": [7.6, 8.4, 9.0], "RPBE": [10.3, 10.6, 10.9], "range": [3.0, 2.4, 2.1], "range_without_RPBE": [1.1, 0.8, 0.7]}}, "from_the_gas": {"about": "Of an ideal gas that is trapped at every collision, and then either leaves or takes this step, on 15 sites a nm². It assumes a free way to where the path begins, which may be a ready hole in the layer, so the real chance may be orders of magnitude lower.", "collisions_per_site_and_s_at_10_Pa": [3900.0, 3600.0, 3300.0], "log10_chance_per_collision_if_the_way_in_is_free": {"rev-vdW-DF2": [0.0, -0.4, -1.0], "r²SCAN+rVV10": [0.0, -0.1, -0.4], "optB88-vdW": [0.0, -0.2, -0.7], "RPBE": [-27.2, -23.5, -20.8], "range": [27.2, 23.4, 20.4], "range_without_RPBE": [0.0, 0.3, 0.6]}}}, "in_rev-vdW-DF2": {"apart": {"ScI3*": "Sc to 3 Al; I to 1 Sc (×2)"}, "along_the_path": {"before": {"eV_against_the_top_on_the_structures_mesh": -0.09, "parting_Sc1–I3_Å": 3.02, "bonded": "Sc to 3 Al and 1 Sc; I to 1 Al and 1 Sc (×2); I to 1 Al; Sc to a spectator's C; Sc to a spectator's H"}, "top": {"eV_against_the_top_on_the_structures_mesh": 0.0, "parting_Sc1–I3_Å": 3.63, "bonded": "Sc to 3 Al and 1 Sc; I to 1 Sc (×2); I to 2 Al; Sc to a spectator's C (×2); Sc to a spectator's H"}, "after": {"eV_against_the_top_on_the_structures_mesh": -0.32, "parting_Sc1–I3_Å": 4.54, "bonded": "Sc to 3 Al and 1 Sc; I to 1 Sc (×2); I to 2 Al and 1 Sc; Sc to a spectator's C (×2); Sc to a spectator's H"}}, "at_the_top": {"bonds_to_the_slab_Å": {"Sc1–Al(s)": [2.76, 2.83, 3.18], "Sc1–Sc(s)": [3.23], "I2–Sc(s)": [3.04], "I3–Al(s)": [2.86, 3.24], "I4–Sc(s)": [3.15]}, "own_bonds_Å": {"Sc1–I2": 2.9, "Sc1–I4": 2.95}, "bader_charge_e": -0.31, "bader_charges_e": {"Sc1": 1.47, "I2": -0.59, "I3": -0.6, "I4": -0.59}, "work_function_eV": {"the_layer_alone": 3.69, "with_it": 3.76}, "wavenumbers_cm-1": "17 55 64 67 78 92 94 95 99 169 216 247", "to_the_nearest_spectators_Å": ["Sc1–C(l) 2.31", "Sc1–H(l) 2.28", "Sc1–C(l) 2.81", "I3–H(l) 2.74", "I2–H(l) 2.74"], "structure_Å": "Sc1 0.00 0.00 1.96; I2 2.84 -0.09 2.54; I3 0.92 3.49 2.32; I4 -0.83 -2.77 2.55; Sc(s) -2.32 1.15 0.02; Al(s) 0.49 1.28 -0.44; Al(s) 1.80 -1.16 -0.40; Al(s) -1.00 -1.29 -0.35; Sc(s) 3.43 1.23 -0.13; Al(s) -0.99 3.77 -0.29; Al(s) 1.97 3.74 -0.34; Sc(s) 0.60 -3.75 -0.08; C(l) -1.95 1.11 2.51; H(l) 0.41 0.38 4.17; C(l) -1.84 0.62 3.99; H(l) -1.67 4.36 2.53; H(l) 3.43 2.49 1.84"}}, "notes": ["In RPBE the reactant lies above the free molecule at this structure, so barriers and rates from that state mean little there."], "doubts": ["The barrier to getting through the layer from the gas has no estimate here, and may be what limits this step.", "Some of these results are doubtful; see the notes after them."], "notes_on_the_results": {"doubts": ["On a rigid slab the saddle has no imaginary mode, so its lowest one is left out of the rates."]}, "run_times": ["a search for a fragment's layers with the learned potential PET-MAD (168 atoms): 5,638 s on 16 vCPUs (Intel Xeon).", "anneals by molecular dynamics, and relaxations with a learned potential, and not DFT (116 atoms): 102 s on one shared H100.", "relaxations with a learned potential, and not DFT (116 atoms): 1 s on one shared H100.", "rev-vdW-DF2 relaxation of a slab in our DFT code, 5 runs (116 atoms): 94 to 279 s each on 16 vCPUs (AMD EPYC, Intel Xeon).", "rev-vdW-DF2 single point on a slab in our DFT code, with a search for lower electronic states, 3 runs (116 to 120 atoms): 19 to 227 s each on 16 vCPUs (AMD EPYC, Intel Xeon).", "a search for a fragment's poses with the learned potential PET-MAD (68 atoms): 757 s on 16 vCPUs (AMD EPYC).", "a search for a step's saddles with the learned potential PET-MAD, 2 runs (68 to 120 atoms): 621 to 1,222 s each on 16 vCPUs (AMD EPYC, Intel Xeon).", "a search for a fragment's poses among spectators with the learned potential PET-MAD (120 atoms): 1,196 s on 16 vCPUs (AMD EPYC).", "rev-vdW-DF2 search for a saddle and its ends in our DFT code, with the learned potential PET-MAD choosing the steps (120 atoms): 1,132 s on 16 vCPUs (Intel Xeon).", "r²SCAN+rVV10 single point on a slab in our DFT code, with a search for lower electronic states, 2 runs (116 to 120 atoms): 108 to 147 s each on 16 vCPUs (AMD EPYC).", "optB88-vdW single point on a slab in our DFT code, with a search for lower electronic states, 2 runs (116 to 120 atoms): 59 to 88 s each on 16 vCPUs (AMD EPYC, Intel Xeon).", "RPBE single point on a slab in our DFT code, with a search for lower electronic states, 2 runs (116 to 120 atoms): 40 to 94 s each on 16 vCPUs (AMD EPYC, Intel Xeon).", "rev-vdW-DF2 force constants of an adsorbate by finite differences in our DFT code (120 atoms): 1,047 s on 16 vCPUs (Intel Xeon)."]}